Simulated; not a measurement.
{"formula": "Tb2S3", "space_group": "Pnma", "property": "point defect", "of": {"defect": "interstitial H"}, "method": {"name": "r²SCAN supercell at one k-point, searched from several starting structures in PBEsol, corrected for its size, and set against HSE06's band edges", "program": "VASP 6.6.1, with our DFT code for the band edges and the permittivity, and pydefect 0.10.1 for the correction", "known_error": "Hydrogen's levels were 0.07 eV from measured ones on average in eight semiconductors; formation energies were 0.5 eV off for Schottky and Frenkel pairs, nearly all in halides, and a like calculation of neutral oxygen vacancies was 0.8 eV off."}, "notes": ["Charges from +1 to −1 were calculated, in a supercell of 60 atoms whose images lie 10.5 Å apart. There, at one mean-value k-point, away from Γ, VASP relaxed twelve defect structures with PBEsol, and then, with r²SCAN, the best at each charge that the defect held. A relaxation stops, often at its first step in the second functional, once it is predicted to gain under 4 meV more in the first or 8 meV in the second, and that gain is counted. One that runs out of steps may have up to 50 meV left. The size correction (after Kumagai and Oba) uses a static permittivity of 16.9 to 18.4 by axis.", "Aligned by the mean electrostatic potential, HSE06's valence-band top lies 0.35 eV below r²SCAN's, and its conduction-band bottom 0.08 eV above r²SCAN's, whose gap is 0.90 eV with the supercell's settings. The 4f electrons of Tb are held in the core, so any band edge, level or trapping that they would bring is left out. Unless it is said below, a deep level stays put while those edges move, so its depth changes by that edge's shift.", "H₂ is taken as no richer than at 1000 K and 1 bar, and all else is at 0 K. Steam and hydrogen's other gaseous compounds are counted only as solids at 0 K, so in a crystal that hydrogen reduces easily the true formation energy is higher.", "Only its likeliest places were calculated, so a lower one may have been missed. Only the nearest neighbours are listed, so longer bonds may be left out.", "The remaining notes are on the crystal's structure and ground state.", "Tb is calculated as trivalent, with its 4f electrons held in the core, so their moment and levels are left out. Its PAW file is pslibrary's, regenerated with an added f projector that was set by agreement with VASP."], "structure": {"cell": {"a": 10.676, "b": 3.886, "c": 10.503}, "sites": [["Tb", "4c", 0.01, 0.25, 0.1866], ["Tb", "4c", 0.1919, 0.25, 0.504], ["S", "4c", 0.1193, 0.25, 0.9444], ["S", "4c", 0.2724, 0.25, 0.1961], ["S", "4c", 0.454, 0.25, 0.8731]], "relaxed_in": "r²SCAN", "starting_structure": "a calculated one from the Materials Project"}, "values": {"host_band_gap_eV": 1.32, "stable_charges": [1, -1], "transition_levels": [{"charges": "+1/-1", "above_valence_band_eV": 1.15, "below_conduction_band_eV": 0.17}], "formation_energy_with_fermi_level_at_valence_band_top_eV": {"+1": 0.09, "-1": 2.39}, "formation_energy_with_fermi_level_in_mid_gap_eV": 0.75, "growth_for_these_energies": {"favours_the_defect": "most", "chemical_potentials_from_elements_at_0_K_eV": {"H": -0.71}, "in_equilibrium_with": ["H₂ gas at 1000 K and 1 bar"]}}, "ground_state": {"method": "r²SCAN", "program": "our DFT code", "energy_above_hull_meV_per_atom": 0, "magnetic_order_without_4f_moments": "none"}, "notes_on_the_results": {"notes": ["The level (+1/−1) takes more than one electron at once (negative U), and there the charge 0 lies 0.15 eV higher by a hydrogen-like estimate.", "At a charge of +1, it has 1 S at 1.39 Å. At a charge of −1, it has 3 Tb at 2.14 to 2.18 Å.", "The remaining notes are on the crystal's structure and ground state.", "At its size, the gap in r²SCAN is typically 20 to 40% too narrow, by our tests, and can be under half the real one."]}, "run_times": {"this_property": ["Our DFT code, r²SCAN single point (20 atoms, 24 k-points): 10 s on 4 vCPUs (AMD EPYC).", "Our DFT code, HSE06 single point (20 atoms, 32 k-points): 84 s on 32 vCPUs (AMD EPYC).", "Our DFT code, r²SCAN single point with band energies (20 atoms, 48 k-points, bands at 4 k-points): 20 s on 4 vCPUs (AMD EPYC).", "Our DFT code, r²SCAN DFPT Γ-point phonons, permittivity and Born charges with their ground state (20 atoms, 72 k-points, 432-point k-mesh for the field's response in a reduced basis): 13 min on 16 vCPUs (AMD EPYC).", "pydefect, finite-size charge corrections, 12 runs: 2 to 3 s each on 4 vCPUs (AMD EPYC), summing to 35 s.", "Its runs, timed or not, include those on the perfect crystal, and any on an element, but not those behind its hull of competing phases."]}}